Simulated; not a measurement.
{"formula": "LaCoSi3", "space_group": "I4mm", "property": "surface energy and work function", "of": {"face": "(0 0 1)", "terminations": ["La, with Si at 0.77 Å beneath it as cut", "Co, with 2 Si at 0.96 Å beneath it as cut"]}, "method": {"name": "r²SCAN on a slab", "program": "dft", "known_error": "In our r²SCAN tests, work functions were 0.2 eV too low on average and up to 0.7 (37 faces of 16 crystals), and five elements' mean surface energies within 21% of measurement; compounds' are untested."}, "notes": ["The slab has no spin, so any moment that Co would take up at the face is left out.", "The surface stress is rough: in our test on one face of a metal, it went from 0.8 to 1.9 N/m with the mesh and the thickness.", "The cut breaks 23.0 La–Co (3.31 Å), 23.0 La–Si (3.23 Å) and 5.8 Co–Si (2.28 Å) bonds per nm², for the two new faces together.", "The slab's two sides differ, so its energy and stress are their means, and any pair of numbers is in the order of the terminations.", "The slab is bare and stoichiometric. A learned potential (PET-OMat) chose its cut and starting positions, from which r²SCAN relaxed it, with its middle held. A reconstruction may have been missed, and no other thickness was tried."], "caution": "Some of these results are doubtful; see the notes after them.", "structure": {"cell": {"a": 4.167, "c": 9.64}, "sites": [["La", "2a", 0, 0, 0], ["Co", "2a", 0, 0, 0.3429], ["Si", "2a", 0, 0, 0.5796], ["Si", "4b", 0, 0.5, 0.2435]], "relaxed_in": "r²SCAN", "starting_structure": "a calculated one from the Materials Project", "slab": {"atoms": 15, "thickness_A": 14.5, "surface_cell": {"a": 4.17, "b": 4.17, "gamma": 90.0}}}, "values": {"mean_surface_energy_J_per_m2": 1.67, "work_function_eV": [2.51, 4.46], "mean_tensile_surface_stress_averaged_over_directions_N_per_m": 0.5, "outer_atoms_move_out_from_slab_middle_A": [{"La": -0.13}, {"Co": -0.11}]}, "ground_state": {"method": "r²SCAN", "program": "dft", "energy_above_hull_meV_per_atom": 0, "magnetic_order": "none"}, "notes_on_the_results": {"notes": ["The final run, on a finer mesh than the relaxation's, leaves forces of up to 0.11 eV/Å, so the moves are rough."]}, "run_times": {"this_property": ["The learned potential PET-OMat, first guess at the structure, which DFT may not use (5 atoms): 14 s on 4 vCPUs (AMD EPYC).", "The learned potential PET-OMat, screening and relaxations of candidate slabs, 3 runs (at most 112 atoms): from 32 s (1 face) to 2.8 min (12 faces) on 16 vCPUs (AMD EPYC), summing to 4.0 min.", "r²SCAN relaxation in a fixed cell, 4 runs (cell with vacuum): from 17 s (15 atoms, 81 k-points, 5 steps) to 98 s (40 atoms, 35 k-points, 6 steps) on 16 vCPUs (AMD EPYC), summing to 3.0 min.", "r²SCAN single point, 5 runs: from 34 s (20 atoms, 169 k-points, cell with vacuum) to 92 s (40 atoms, 70 k-points, cell with vacuum) on 16 vCPUs (AMD EPYC), summing to 4.9 min.", "r²SCAN single point, 3 runs: from 43 s (15 atoms, 169 k-points, cell with vacuum) to 67 s (5 atoms, 2,873 k-points) on 4 vCPUs (AMD EPYC), summing to 2.8 min.", "Together these used 3.4 vCPU-hours.", "These runs were for 4 cuts of its faces together."]}}